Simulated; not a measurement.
{"formula": "Sc5Pb3", "space_group": "P6_3/mcm", "property": "relaxed structure and ground state", "method": {"name": "LAK", "program": "VASP 6.6.1", "in_general": "The crystal is relaxed with density functional theory in VASP, a plane-wave PAW code, using LAK, a meta-GGA functional, with spin. DFT starts from a learned potential's guess (PET-MAD or PET-OMat) where that lies near the starting structure, and from the starting structure too where the guess goes far. A few collinear magnetic orders are tried wherever a moment survives, and the relaxation keeps the starting symmetry unless such an order lowers it. All this is at 0 K, for perfectly ordered crystals, without zero-point energy, spin–orbit coupling, a Hubbard U or long-range dispersion forces. VASP gives the energies, forces and stresses, and our own optimiser moves the atoms and the cell, with the stress corrected for the finite cutoff."}, "values": {"volume_Å3_per_atom": 25.19, "density_g_per_cm3": 6.97, "formation_energy_eV_per_atom": -0.429, "band_gap_eV": 0.0, "magnetic_order": "none"}, "structure": {"cell": {"a": 8.62, "c": 6.263}, "sites": [["Sc", "4d", "1/3", "2/3", 0], ["Sc", "6g", 0.2346, 0, 0.25], ["Pb", "6g", 0.607, 0, 0.25]], "relaxed_in": "LAK", "starting_structure": "a measured one from the Crystallography Open Database", "before_relaxation": {"space_group": "P6_3/mcm", "cell": {"a": 8.467, "c": 6.158}, "sites": [["Sc", "4d", "1/3", "2/3", 0], ["Sc", "6g", 0.24, 0, 0.25], ["Pb", "6g", 0.606, 0, 0.25]]}}, "measured": ["Measured at an unlisted temperature: a = 8.467 Å and c = 6.158 Å (Jeitschko and Parthé, Acta Crystallographica 19, 275, 1965; COD 2310215). The relaxed volume is 5.4% larger. In the measured cell, the relaxed fractional coordinates put every atom within 0.05 Å of its measured place."], "notes_on_the_results": {"notes": ["Relaxed Sc₅Pb₃: space group P6_3/mcm, 16 atoms in the primitive cell, 25.19 Å³ per atom, 6.97 g/cm³", "Neighbours: Sc1 has 6 Pb at 3.08 Å and 8 Sc (2 at 3.13 and 6 at 3.73 Å). Sc2 has 5 Pb (2 at 2.95, 1 at 3.21 and 2 at 3.42 Å) and 10 Sc (2 at 3.50 and 8 at 3.73 Å). Pb has 9 Sc at 2.95 to 3.42 Å and 2 Pb at 3.63 Å.", "Formation energy: −0.429 eV per atom, from hcp Sc (space group P6_3/mmc, ferromagnetic in LAK, unlike the real metal) and fcc Pb (space group Fm-3m).", "Magnetism: no moments.", "This is the lowest state found from two collinear starts. On the structure relaxed from parallel spins, rougher runs with fewer k-points give the states these energies in meV per Sc: parallel, −1.1; no moments, 0. With each relaxed and with the full k-points, none of them keeps its moments.", "Band gap (LAK): none, so it is a metal. The density of states at the Fermi level, averaged over about 0.1 eV, is 0.62 per eV per atom."]}, "run_times": {"this_calculation": ["The learned potential PET-MAD, first guess at the structure, which DFT may not use (16 atoms): 13 s on 4 vCPUs (AMD EPYC).", "VASP, LAK single point, 3 runs (16 atoms, light settings): from 7.7 min (80 k-points) to 20 min (80 k-points, spin-polarised) on 4 vCPUs (AMD EPYC), summing to 41 min.", "VASP, LAK single point, 3 runs (16 atoms, 175 k-points): from 4.4 min to 15 min (spin-polarised) on 16 vCPUs (AMD EPYC), summing to 32 min.", "The learned potential PET-OMat, finite-difference Hessian to precondition DFT's relaxation (16 atoms): 10 s on 4 vCPUs (AMD EPYC).", "VASP, LAK relaxation (16 atoms, 80 k-points, 4 steps): 9.0 min on 16 vCPUs (AMD EPYC).", "VASP, LAK single point with band energies (16 atoms, 175 k-points, bands at 47 k-points): 20 min on 16 vCPUs (AMD EPYC).", "Together these used 19 vCPU-hours."]}}